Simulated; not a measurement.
{"formula": "Cu2HgSiTe3S", "space_group": "Cm", "property": "point defect", "of": {"defect": "F on S's site"}, "method": {"name": "r²SCAN+rVV10 supercell at one k-point, searched from several starting structures in PBEsol, corrected for its size, and set against HSE06's band edges", "program": "VASP 6.6.1, with our DFT code for the band edges and the permittivity, and pydefect 0.10.1 for the correction"}, "notes": ["Charges from +1 to −1 were calculated, in a supercell of 48 atoms whose images lie 11.0 Å apart. There, at one mean-value k-point, away from Γ, VASP relaxed eleven defect structures with PBEsol, and then, with r²SCAN+rVV10, the best at each charge that the defect held. A relaxation stops, often at its first step in the second functional, once it is predicted to gain under 4 meV more in the first or 8 meV in the second, and that gain is counted. One that runs out of steps may have up to 50 meV left. The size correction (after Kumagai and Oba) uses a static permittivity of 12.1 to 16.6 by axis, from our DFT code's perturbation theory with r²SCAN. That functional gives this crystal a direct gap of only 0.38 eV, so the permittivity is a rough one, from a coarse k-mesh that avoids the points of high symmetry.", "F₂ is taken as no richer than at 1000 K and 1 bar, and all else is at 0 K.", "The remaining notes are on the crystal's structure and ground state.", "r²SCAN+rVV10 puts Cu's and Ag's filled d levels too high, so such a compound's gap is typically 0.6 to 1.1 eV too narrow, and can close."], "caution": "Some of these results are doubtful; see the notes after them.", "structure": {"cell": {"a": 8.411, "b": 8.466, "c": 7.002, "beta": 125.91}, "sites": [["Cu", "4b", 0, 0.2233, 0], ["Hg", "2a", 0.5018, 0, 0.4775], ["Si", "2a", 0.0093, 0, 0.455], ["Te", "2a", 0.6353, 0, 0.1895], ["Te", "4b", 0.1296, 0.2261, 0.7465], ["S", "2a", 0.0992, 0, 0.2227]], "relaxed_in": "r²SCAN+rVV10", "starting_structure": "a calculated one from the Open Quantum Materials Database"}, "values": {"host_band_gap_eV": 0.79, "stable_charges": [1, -1], "further_charges_may_be_stable": true, "transition_levels": [{"charges": "+1/-1", "above_valence_band_eV": 0.71, "below_conduction_band_eV": 0.07}], "formation_energy_with_fermi_level_at_valence_band_top_eV": {"+1": 1.08, "-1": 2.51}, "formation_energy_with_fermi_level_in_mid_gap_eV": 1.47, "growth_for_these_energies": {"favours_the_defect": "most", "chemical_potentials_from_elements_at_0_K_eV": {"F": -4.19, "S": -1.0}, "in_equilibrium_with": ["the phases into which the crystal would decompose, in its place", "solid Cu₄Si from our own calculations", "solid SiS₂ from the Materials Project", "solid Cu₅Si₂S₇ (structure by analogy)", "solid SiF₄ from the Materials Project"]}}, "ground_state": {"method": "r²SCAN+rVV10", "program": "our DFT code", "energy_above_hull_meV_per_atom": 45, "magnetic_order": "none"}, "notes_on_the_results": {"notes": ["Aligned by the mean electrostatic potential, HSE06's valence-band top lies 0.44 eV below r²SCAN+rVV10's, and its conduction-band bottom 0.13 eV above r²SCAN+rVV10's, whose gap is 0.22 eV with the supercell's settings. These values leave out spin–orbit coupling, which narrows the ground state's gap by 0.06 eV. Unless it is said below, a deep level stays put while those edges move, so its depth changes by that edge's shift.", "The level (+1/−1) takes more than one electron at once, but there the charge 0 lies 0.06 eV higher by a hydrogen-like estimate, so near that a negative U isn't shown.", "At a charge of +1, it has 1 Si at 1.61 Å, where S had 1 Si at 2.16 Å, 2 Cu at 2.27 Å and 1 Hg at 2.75 Å (of which 2 Cu are now 3.52 Å away and 1 Hg is now 3.54 Å away), and lies 0.7 Å off the site, and 2 Cu atoms have moved 0.9 Å away from the defect's site. At a charge of −1, it has 1 Si at 1.67 Å and 1 Hg at 2.94 Å, where S had 1 Si at 2.16 Å, 2 Cu at 2.27 Å and 1 Hg at 2.75 Å (of which 2 Cu are now 2.59 to 3.89 Å away), and lies 1.3 Å off the site, and one Hg atom has moved 1.2 Å towards the defect's site.", "These energies put the crystal 45 meV per atom above its competing phases of other formulas, so it is taken as level with them, which narrows the chemical potentials' range or fixes them.", "The level (+1/−1) lies so near the conduction-band bottom that the charge −1 may not be stable. Only the nearest neighbours are listed, so longer bonds may be left out."], "on_the_method": {"known_error": "Twenty donors' levels were 0.15 eV from measured ones on average, but the seven deeper than 0.1 eV were 0.4 off and the worst 1.4; formation energies were 0.5 eV off for Schottky and Frenkel pairs, nearly all in halides, and a like calculation of neutral oxygen vacancies was 0.8 eV off."}}, "run_times": {"this_property": ["Our DFT code, r²SCAN single point, 2 runs (8 atoms): 10 s (48 k-points) and 29 s (200 k-points) on 4 vCPUs (AMD EPYC).", "Our DFT code, r²SCAN single point with band energies (8 atoms, 120 k-points, bands at 172 k-points): 16 s on 16 vCPUs (AMD EPYC).", "Our DFT code, r²SCAN single point with band energies (8 atoms, 120 k-points, bands at 10 k-points): 18 s on 4 vCPUs (AMD EPYC).", "Our DFT code, HSE06 single point with band energies, 2 runs (8 atoms, 75 k-points): 2.0 min (bands at 2 k-points) and 2.6 min (bands at 5 k-points) on 16 vCPUs (AMD EPYC).", "Our DFT code, HSE06 single point (8 atoms, 75 k-points): 38 s on 16 vCPUs (AMD EPYC).", "Our DFT code, r²SCAN single point with band energies (8 atoms, 100 k-points, bands at 4 k-points): 21 s on 4 vCPUs (Intel Xeon Platinum 8488C).", "Our DFT code, r²SCAN DFPT permittivity and Born charges with their ground state (8 atoms, 45 k-points): 9.5 min on 4 vCPUs (Intel Xeon 6975P-C).", "Our DFT code, r²SCAN DFPT Γ-point phonons with their ground state (8 atoms, 45 k-points): 36 min on 4 vCPUs (AMD EPYC 9R45).", "pydefect, finite-size charge corrections, 10 runs: 2 to 3 s each on 4 vCPUs (AMD EPYC), summing to 27 s.", "Its runs, timed or not, include those on the perfect crystal, and any on an element, but not those behind its hull of competing phases."]}}